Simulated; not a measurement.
{"formula": "MgPa2O6", "space_group": "Pnnm", "property": "effective masses", "method": {"name": "r²SCAN without spin–orbit coupling or phonons, as the bare bands' conductivity masses, averaged over each edge's carriers at 300 K", "program": "The DFT code and BoltzTraP2 26.3.1"}, "notes": ["A carrier's mass is the harmonic mean over directions.", "The distance to the next band is the least at one k-point, among the states within 0.1 eV of the edge.", "A density-of-states mass gives the effective density of states at 300 K, and can lie under the conductivity mass where a band isn't parabolic.", "In reality an actinide's 5f bands are much changed by spin–orbit coupling and by correlation, which are left out, so the figures for any edge that is made of them are only a rough guide.", "Coordinates of k are in the reciprocal axes of the conventional cell.", "The remaining notes are on the crystal's structure and ground state.", "Few compounds of Pa have been made, so a missing competing phase is likelier than usual.", "Where empty 5f levels set the gap, that in r²SCAN can be far narrower than a hybrid functional's, and we haven't tested it against measurement.", "With spin–orbit coupling a gap in r²SCAN is usually too narrow, so it needn't be nearer the real one than the gap without."], "caution": "Some of these results are doubtful; see the notes after them.", "structure": {"cell": {"a": 5.289, "b": 5.574, "c": 9.145}, "sites": [["Mg", "2a", 0, 0, 0], ["Pa", "4f", 0, 0.5, 0.1923], ["O", "4g", 0.1724, 0.3316, 0], ["O", "8h", 0.2181, 0.8368, 0.1687]], "relaxed_in": "r²SCAN", "starting_structure": "a calculated one from the Alexandria database"}, "values": {"electron_mass_mₑ": 26, "electron_masses_by_direction_mₑ": {"along a": 16, "along c": 35, "along b": 40}, "electron_density_of_states_mass_mₑ": 22, "effective_density_of_conduction_states_at_300_K_per_cm3": 2.5e+21, "conduction_bottom_at": "zone-boundary point k = (0.5, 0, 0)", "distance_to_the_next_conduction_band_eV": 0.0, "hole_mass_mₑ": 1.4, "hole_masses_by_direction_mₑ": {"along a": 0.9, "along b": 1.6, "along c": 2.5}, "hole_density_of_states_mass_mₑ": 1.5, "effective_density_of_valence_states_at_300_K_per_cm3": 4.4e+19, "valence_top_at": "Γ", "distance_to_the_next_valence_band_eV": 0.19}, "ground_state": {"method": "r²SCAN", "program": "dft", "energy_above_hull_meV_per_atom": 78, "magnetic_order": "none"}, "notes_on_the_results": {"notes": ["Two bands meet at the conduction bottom, to within 5 meV.", "HSE06 puts the conduction bottom at Γ, so the electrons' masses may differ from these.", "The remaining notes are on the crystal's structure and ground state.", "The crystal lies 78 meV per atom above another structure of this formula, one from our own calculations in space group C2/c."], "on_the_method": {"known_error": "We have no test on bands as narrow as its electrons', whose masses depend strongly on the functional, and whose real carriers often hop as small polarons."}}, "run_times": {"this_property": ["r²SCAN single point with band energies, 5 runs (18 atoms, 36 k-points): from 8 s (bands at 98 k-points) to 25 s (bands at 179 k-points) on 16 vCPUs, summing to 85 s.", "r²SCAN single point with band energies (18 atoms, 36 k-points, bands at 1 k-point): 9 s on 4 vCPUs (Intel Xeon).", "BoltzTraP2, band interpolation and Boltzmann transport (18 atoms, 15 bands, 287 irreducible k-points): 9 s on 4 vCPUs (AMD EPYC).", "Together these used 24 vCPU-minutes."]}}